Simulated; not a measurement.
{"formula": "Ti4NbTe8", "space_group": "C2/m", "property": "magnetic ground state among collinear orders", "method": {"name": "r²SCAN+rVV10", "program": "dft", "known_error": "On metals with no moment on V to Ni or in an f shell in our tests, it told rightly whether a magnet has a net moment or is an antiferromagnet in 4 of 7, gave moments to 7 of 18 that have no magnetic order, and made weak magnets' moments several times too large. Its competing phases and elements may have used any of our builds. Put on one zero, their energies agreed within 0.13 meV per atom in nine of ten, but about one magnetic run in fifty ended in another state."}, "notes": ["The moments are spins alone, and a site's is that within a sphere whose radius is about 0.4 of its atom's shortest bond.", "A label such as Ti1 counts that element's sites, in the structure's order.", "The values with spin–orbit coupling rest on a further run, with no atom moved and the spins started along c. All the others leave it out.", "The polarisation is averaged over about 0.1 eV.", "r²SCAN+rVV10 can give a metal moments that are too large, or that the real one lacks, and can choose the wrong order."], "caution": "Some of these results are doubtful; see the notes after them.", "values": {"magnetic_order": "ferromagnetic", "kind_of_order_is_decided_in_this_method": false, "net_moment_μB_per_formula_unit": 2.93, "magnetisation_T": 0.1, "site_moments_μB": {"Ti1": 0.67, "Ti2": 0.12, "Nb": 0.93, "Te1": -0.04, "Te2": -0.04, "Te3": -0.04}, "spin_polarisation_at_fermi_level_percent": 58, "with_spin_orbit": {"sizes_of_spin_moments_μB": {"Ti": {"from": 0.12, "to": 0.68}, "Nb": 0.93}, "net_spin_moment_μB_per_formula_unit": 2.96}, "without_it_on_the_same_k_points": {"sizes_of_spin_moments_μB": {"Ti": {"from": 0.12, "to": 0.67}, "Nb": 0.92}, "net_spin_moment_μB_per_formula_unit": 2.93}, "list_of_orders": [{"order": "parallel spins", "energy_meV_per_magnetic_atom": 0}, {"order": "spins opposed in none of the Ti1–Ti1 pairs at 4.52 Å, half of the Nb–Ti1 pairs at 4.98 Å and none of the Ti1–Ti1 pairs at 6.39 Å", "energy_meV_per_magnetic_atom": 4.7}, {"order": "spins opposed in all of the Ti1–Ti1 pairs at 4.52 Å, none of the Nb–Ti1 pairs at 4.98 Å and half of the Ti1–Ti1 pairs at 6.39 Å", "energy_meV_per_magnetic_atom": 11.0}]}, "structure": {"cell": {"a": 12.732, "b": 7.895, "c": 9.193, "beta": 132.77}, "sites": [["Ti", "4g", 0, 0.2864, 0], ["Ti", "4i", 0.2532, 0, 0.5184], ["Nb", "2c", 0, 0, 0.5], ["Te", "4i", 0.0334, 0, 0.8379], ["Te", "4i", 0.4495, 0, 0.1775], ["Te", "8j", 0.2081, 0.2564, 0.6731]], "relaxed_in": "r²SCAN+rVV10", "starting_structure": "a calculated one, made by putting other elements into a structure from the Materials Project or the Crystallography Open Database and relaxing it with the learned potential PET-OMat"}, "ground_state": {"method": "r²SCAN+rVV10", "program": "dft", "energy_above_hull_meV_per_atom": 28}, "notes_on_the_results": {"notes": ["By their coarse meshes of k-points, the list's energies can be several meV off.", "The magnetic order is undecided, since the lowest states are too close to rank with confidence. One of them has opposed spins and no net moment, and the values are for another.", "This is the lowest state found from 16 collinear starts. The list's distances and energies, per magnetic atom, are from rougher runs with fewer k-points, on the structure relaxed from parallel spins. With the two compared states relaxed and with the full k-points, the best other state lies 3.9 meV per magnetic atom higher. The list leaves out further states, from +11.0 up. The atoms that count as magnetic here are half of the Ti and all of the Nb."]}}